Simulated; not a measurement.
{"formula": "LiNiNpS3", "space_group": "P2_1/m", "property": "Mössbauer parameters", "of": {"nucleus": "237Np"}, "method": {"name": "r²SCAN", "program": "dft", "known_error": "In our tests its isomer shifts missed 6 measured ones by 6 mm/s on average, of a range of 92."}, "notes": ["The parameters are for atoms at rest. They are calculated with harder PAW data than usual. Velocities are for the γ ray of 59.54 keV. The coupling is eQVzz, for the ground level's tabulated quadrupole moment Q of +3886 mb (Stone, IAEA, INDC(NDS)-0833, 2021).", "The isomer shift is against NpAl₂, from the density at the nucleus by a straight line that is fitted to the measured shifts of 6 sites. So few sites, of which only one is in a metal, make the known error itself unsure. The one of Np(VI) was missed by 16 mm/s when it was left out of the fit. We haven't compared this nucleus's calculated couplings with measured ones.", "Spin–orbit coupling is left out, which can move the gradients at and beside Np. In our tests it moved some heavy elements' by next to nothing, and Bi's in Bi₂Se₃ by over half.", "The gradients are those of the magnetic state, whose order, uneven filling of the orbitals or slight distortion can give a site a gradient or an asymmetry that the structure's symmetry forbids.", "The remaining notes are on the crystal's structure and ground state.", "A partly filled 5f shell has several states in r²SCAN, and a calculation can end in one that is up to 0.1 eV per atom above the lowest, with another gap and another ranking of the magnetic orders.", "The ground state's moments on neptunium are the spins alone, without the orbital moments that spin–orbit coupling brings. The real moments on neptunium, and their order, may be quite different, or they may vanish.", "r²SCAN puts the filled 5f levels of neptunium too high and the empty ones too low, which can close a gap.", "Without a U, r²SCAN can turn an insulating sulfide or selenide with moments into a metal, as r²SCAN did GaV₄S₈ in our tests, though most such metals had no gap in HSE06 either.", "r²SCAN can give a metal moments that are too large, or that the real one lacks, and can choose the wrong order."], "caution": "The crystal's structure or ground state is in some doubt; see the notes after the results.", "structure": {"cell": {"a": 7.531, "b": 3.851, "c": 9.026, "beta": 100.31}, "sites": [["Li", "2e", 0.1577, 0.25, 0.1347], ["Ni", "2e", 0.0798, 0.25, 0.5841], ["Np", "2e", 0.6666, 0.25, 0.1736], ["S", "2e", 0.0788, 0.25, 0.8384], ["S", "2e", 0.6024, 0.25, 0.8578], ["S", "2e", 0.7864, 0.25, 0.4705]], "relaxed_in": "r²SCAN", "starting_structure": "a calculated one from the Alexandria database"}, "values": {"sites": {"Np": {"isomer_shift_mm_per_s": 10, "quadrupole_coupling_mm_per_s": null}}}, "ground_state": {"method": "r²SCAN", "program": "dft", "energy_above_hull_meV_per_atom": 68, "magnetic_order": "antiferromagnetic", "kind_of_order_is_decided_in_this_method": false}, "notes_on_the_results": {"notes": ["At Np the calculation gives a quadrupole coupling eQVzz of +26.34 mm/s, from Vzz = +13.5 at 56° to its shortest bond (to S) and η = 0.79 (a coarser mesh of k-points changes it by 1.55 mm/s), with Vzz in 10²¹ V/m².", "No quadrupole coupling is given as a value, since the f shell may be partly filled, and this calculation can't be relied on for which of its orbitals are filled.", "No hyperfine field is given, since at Np it usually comes mostly from the 5f electrons' orbital moment, which needs spin–orbit coupling.", "The remaining notes are on the crystal's structure and ground state.", "The magnetic order is undecided, since the lowest states are too close to rank with confidence."]}, "run_times": {"this_property": ["r²SCAN single point with electric field gradients, with its SCF unconverged, 3 runs (24 atoms, spin-polarised, 800 eV cutoff): from 17 min (180 k-points) to 87 min (360 k-points) on 16 vCPUs (Intel Xeon), summing to 2.9 h.", "r²SCAN single point with electric field gradients, 2 runs (24 atoms, spin-polarised, 800 eV cutoff): 35 min (180 k-points) and 54 min (360 k-points) on 32 vCPUs (Intel Xeon).", "Together these used 93 vCPU-hours."]}}